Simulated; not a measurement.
{"formula": "Mg4SnSe6", "space_group": "Cc", "property": "doping limits", "method": {"name": "r²SCAN+rVV10 supercells of the charged native defects, at one k-point, corrected for their size, and set against HSE06's band edges", "program": "VASP 6.6.1, with our DFT code for the band edges and the permittivity, and pydefect 0.10.1 for the correction", "known_error": "Where two crystals' limits differed by 0.75 eV or more, the one with the lower value had reached the higher measured carrier density in 26 of 26 p-type pairs, mostly against three oxides, and 36 of 47 n-type ones, and in wide gaps the limits can be too hopeful by 0.7 eV or more."}, "notes": ["A limit is the Fermi level at which the first of these native defects costs nothing, and says nothing of whether a dopant dissolves or is shallow.", "The remaining notes are on the crystal's structure and ground state.", "The gap in r²SCAN+rVV10 is typically 20 to 30% too narrow, by our tests."], "structure": {"cell": {"a": 12.886, "b": 7.339, "c": 13.01, "beta": 108.16}, "sites": [["Mg", "4a", 0, 0.1007, 0], ["Mg", "4a", 0.1253, 0.1031, 0.7897], ["Mg", "4a", 0.152, 0.3814, 0.4848], ["Mg", "4a", 0.3499, 0.1494, 0.1223], ["Sn", "4a", 0.4153, 0.2772, 0.7435], ["Se", "4a", 0.0331, 0.2228, 0.5891], ["Se", "4a", 0.1172, 0.2661, 0.2883], ["Se", "4a", 0.1707, 0.266, 0.9825], ["Se", "4a", 0.3288, 0.0164, 0.8035], ["Se", "4a", 0.345, 0.2156, 0.5418], ["Se", "4a", 0.3928, 0.4018, 0.2919]], "relaxed_in": "r²SCAN+rVV10", "starting_structure": "a calculated one from the Alexandria database"}, "values": {"host_band_gap_eV": 2.68, "p_type_limit_above_valence_band_eV": null, "n_type_limit_below_conduction_band_eV": null, "growth_for_these_limits": "the best for each doping"}, "ground_state": {"method": "r²SCAN+rVV10", "program": "our DFT code", "energy_above_hull_meV_per_atom": 100, "magnetic_order": "none"}, "notes_on_the_results": {"notes": ["The limits are from vacancies of Mg, Sn and Se; the vacancy of a whole SnSe₄ ion; interstitial Mg, Sn and Se; the antisites Se on Mg, Se on Sn, Mg on Se, Sn on Mg, Mg on Sn and Sn on Se. Of the sites of Mg and Se, only three each were calculated. Net charges are in brackets, with any spin. With its electrons paired, each is taken at its usual charges, or, if it has none, at growing charges of both signs, up to one that is too great for it, and beyond 4 only as far as its ions' full charges lead. Unpaired electrons are tried where one of those states has a level for them. A listed state needn't be the defect's stable one anywhere in the gap, and at a high charge may include carriers that the host traps beside it. No molecular ion was calculated as an interstitial. The supercell has 66 atoms, and its images lie 12.8 Å apart. There, at one mean-value k-point, away from Γ, VASP relaxed 94 defect structures with PBEsol, and then, with r²SCAN+rVV10, each defect's best at each charge that it held. A relaxation stops, often at its first step in the second functional, once it is predicted to gain under 4 meV more in the first or 8 meV in the second, and that gain is counted. One that runs out of steps may have up to 50 meV left. The size correction (after Kumagai and Oba) uses a static permittivity of 9.3 to 11.1 by axis.", "Aligned by the mean electrostatic potential, HSE06's valence-band top lies 0.32 eV below r²SCAN+rVV10's, and its conduction-band bottom 0.15 eV above r²SCAN+rVV10's, whose gap is 2.22 eV with the supercell's settings. These values leave out spin–orbit coupling, which narrows the ground state's gap by 0.07 eV. HSE06 can make a gap this wide too narrow, and both limits too hopeful. In our tests the limits were up to 0.7 eV too hopeful in main-group oxides and nitrides, and the gaps fell shortest in salts, while those of titanates and a tantalate were about right. The chemical potentials are bounded by the crystal's competing phases, calculated in our DFT code with r²SCAN+rVV10 at 0 K. Any lower form of its own formula is ignored. These energies put the crystal 100 meV per atom above its competing phases of other formulas, so it is taken as level with them, which narrows the chemical potentials' range or fixes them. No growth is in equilibrium with so unstable a crystal. Its own atoms' chemical potentials are on average 0.10 eV higher than those that are used, and one element's may be many times that, which could shift a limit either way.", "p-type limit: not settled, since the whole cell rearranged around Se on Mg (4+), which might pin first. The structures that did settle put it at 0.59 eV or more, counted from the valence-band top into the gap. With the Fermi level at that value, Sn on Mg (2+) costs nothing. This is with chemical potentials, counted from the elements at 0 K, of −2.88 eV for Mg, −1.20 eV for Sn and −0.07 eV for Se, in equilibrium with solid MgSe from the Materials Project, solid SnSe₂ from the Materials Project and solid MgSe₂ from the Materials Project.", "In that growth, with the Fermi level at the valence-band top, the formation energies, in the order in which the donors would pin it, are −1.18 eV for Sn on Mg (2+), −0.90 eV for Se on Sn (2+), −0.41 eV for Sn on Mg (+, spin 1/2), −0.57 eV for interstitial Mg (2+), −0.17 eV for the Se vacancy (2+), −0.17 eV for interstitial Sn (2+), −0.14 eV for Mg on Se (2+), −0.11 eV for Mg on Se (3+, spin 1/2), 0.02 eV for Se on Mg (2+), 0.35 eV for Se on Sn (+, spin 1/2), 0.49 eV for Se on Mg (+, spin 1/2), 0.51 eV for the Se vacancy (+, spin 1/2), 1.39 eV for interstitial Sn (+, spin 1/2) and 1.41 eV for interstitial Mg (+, spin 1/2). Where a defect costs more at a greater charge, by these energies it never takes that charge with the Fermi level in the gap. For the SnSe₄ vacancy (4+), interstitial Sn (4+) and Mg on Se (4+) there is only a rough estimate from PBEsol, by which each would pin the Fermi level later. Sn on Mg (2+) has 5 Se at 2.64 to 2.87 Å, where Mg had 5 Se at 2.65 to 3.00 Å.", "n-type limit: not settled, since the whole cell rearranged around one form of Se on Mg (4−), which might pin first. The structures that did settle put it at 0.59 eV or more, counted from the conduction-band bottom into the gap. With the Fermi level at that value, the Mg vacancy (2−) costs nothing. This is with chemical potentials, counted from the elements at 0 K, of −2.57 eV for Mg, −0.58 eV for Sn and −0.37 eV for Se, in equilibrium with solid MgSe from the Materials Project, solid SnSe₂ from the Materials Project and solid SnSe from the Materials Project.", "In that growth, with the Fermi level at the conduction-band bottom, the formation energies, in the order in which the acceptors would pin it, are −1.18 eV for the Mg vacancy (2−), −0.81 eV for Se on Mg (2−), −0.68 eV for Mg on Sn (2−), −0.30 eV for the Sn vacancy (3−, spin 1/2), −0.23 eV for the Sn vacancy (4−), 0.02 eV for interstitial Se (2−), 0.12 eV for Se on Mg (4−), 0.06 eV for the Se vacancy (2−), 0.40 eV for the Mg vacancy (−, spin 1/2), 0.50 eV for Se on Mg (−, spin 1/2), 0.56 eV for interstitial Se (−, spin 1/2), 0.75 eV for Mg on Sn (−, spin 1/2), 0.81 eV for the Se vacancy (−, spin 1/2), 1.92 eV for Sn on Se (2−), 3.12 eV for Mg on Se (2−), 1.70 eV for Sn on Se (−, spin 1/2) and 2.39 eV for Mg on Se (−, spin 1/2). Where a defect costs more at a greater charge, by these energies it never takes that charge with the Fermi level in the gap. For a lower form of Mg on Se (2−) and Mg on Se (4−) there is only a rough estimate from PBEsol, by which each would pin the Fermi level later. Around the Mg vacancy (2−), its 4 nearest Se (at first 2.60 to 2.66 Å away) move by up to 0.5 Å outwards.", "Se on Mg (3−) is left out, since it doesn't hold that charge here, and gives electrons to the conduction band or to distant atoms. Whether a defect holds a charge was tested only in PBEsol or r²SCAN, so a state that is left out might be held with the Fermi level between r²SCAN's band edge and HSE06's."]}, "run_times": {"this_property": ["Our DFT code, r²SCAN single point (22 atoms, 18 k-points): 14 s on 4 vCPUs (AMD EPYC).", "Our DFT code, r²SCAN single point (22 atoms, 64 k-points): 22 s on 16 vCPUs (Intel Xeon).", "Our DFT code, r²SCAN single point with band energies, 4 runs (22 atoms): from 17 s (32 k-points, bands at 4 k-points) to 44 s (18 k-points, bands at 61 k-points) on 16 vCPUs (Intel Xeon), summing to 1.9 min.", "Our DFT code, HSE06 single point with band energies (22 atoms, 18 k-points, bands at 1 k-point): 2.5 min on 32 vCPUs (Intel Xeon).", "Our DFT code, r²SCAN DFPT Γ-point phonons, permittivity and Born charges with their ground state (22 atoms, 30 k-points, further k-points of its own for the field's response): 5.4 min on 16 vCPUs (Intel Xeon).", "pydefect, finite-size charge corrections, 125 runs: 2 to 4 s each on 4 vCPUs, summing to 5.4 min.", "Our DFT code, r²SCAN DFPT permittivity and Born charges with their ground state (22 atoms, 30 k-points, further k-points of its own for the field's response): 2.6 min on 16 vCPUs (Intel Xeon).", "Our DFT code, RPA@r²SCAN dielectric matrix at one q-point with its ground state (22 atoms, 3 k-points, 2,438 empty bands, 100 eV screening cutoff): 3.7 min on 16 vCPUs (Intel Xeon).", "Our DFT code, DD-RSH-CAM single point (22 atoms, 18 k-points): 3.2 min on 32 vCPUs (Intel Xeon).", "Our DFT code, DD-RSH-CAM's screened stand-in single point with band energies (22 atoms, 18 k-points, bands at 1 k-point): 4.8 min on 32 vCPUs (Intel Xeon).", "Its runs, timed or not, include those on the perfect crystal, and any on an element, but not those behind its hull of competing phases."]}}